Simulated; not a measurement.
{"formula": "BaTeF6", "space_group": "Fdd2", "property": "orbital make-up of the electronic states", "method": {"name": "r²SCAN, with Löwdin's projections of the states", "program": "our DFT code", "known_error": "In our tests on 61 crystals, our DFT code and VASP agreed within 0.05 eV on a centre and 1 point on a share nine times in ten, but another choice of orbitals often changes a share by 10 to 60% of itself, and typically moves a centre by 0.1 eV, or by 0.3 for an early metal's d and 0.7 for a metal's p."}, "notes": ["Our DFT code projects the states on free atoms' orbitals, made orthogonal by Löwdin's method, and our own script averages over energy, so counts and shares are approximate.", "A shell's centre is the mean energy of the middle 80% of its filled states, over all its element's atoms, and its marks are the means around their 10% and 90% points. Its count includes its share of the bonds, so a formally empty shell has one too.", "What a shell has below the lowest energy that is counted, as in the 2s bands of N, O and F, is left out, so its count can be short.", "Energies are from the valence-band top, and states are counted down to −12 eV, or −17 for Ba 5p and Te 5s. A shell may have gaps between its marks, so its centre is a mean and needn't be a level. Weight in a distant band can pull a mark far out, and the centre too.", "The shares of the highest filled and the lowest empty state are means over any states that are degenerate with them. Those within 0.3 eV can differ, since a flatter band nearby can outweigh that state.", "The rest of the states lies in shells that aren't named, such as most elements' outer s, or in no orbital, as between the atoms. Most metals' empty p shells aren't projected on, so their neighbours' counts and shares take in part of that weight.", "The empty d shell of Ba is projected on for the shares, and not for the counts.", "The d shell of Ba is wide enough to take in part of the neighbours' states, so its weight in the filled states can be too high.", "These states are calculated without spin–orbit coupling, which would split Ba 5p and Te 5p.", "The remaining notes are on the crystal's structure and ground state.", "The gap of a halide in r²SCAN is typically 25 to 35% too narrow, by our tests.", "With spin–orbit coupling a gap in r²SCAN is usually too narrow, so it needn't be nearer the real one than the gap without."], "caution": "The crystal's structure or ground state is in some doubt; see the notes after the results.", "structure": {"cell": {"a": 15.105, "b": 15.254, "c": 8.956}, "sites": [["Ba", "16b", 0.0766, 0.116, 0], ["Te", "16b", 0.1061, 0.1433, 0.5613], ["F", "16b", 0.0053, 0.1584, 0.7067], ["F", "16b", 0.0186, 0.3932, 0.7512], ["F", "16b", 0.0848, 0.2657, 0.4949], ["F", "16b", 0.0831, 0.4482, 0.4594], ["F", "16b", 0.0901, 0.4572, 0.9697], ["F", "16b", 0.1096, 0.2992, 0.9553]], "relaxed_in": "r²SCAN", "starting_structure": "a measured one from the Crystallography Open Database"}, "values": {"filled_shells": {"Ba 5p": {"electrons_per_atom": 6.0, "centre_eV": -8.82, "lower_mark_eV": -9.0, "upper_mark_eV": -7.6}, "Te 5s": {"electrons_per_atom": 1.6, "centre_eV": -7.38, "lower_mark_eV": -10.2, "upper_mark_eV": -0.2}, "Te 5p": {"electrons_per_atom": 1.5, "centre_eV": -4.47, "lower_mark_eV": -5.4, "upper_mark_eV": -0.4}, "F 2p": {"electrons_per_atom": 5.7, "centre_eV": -2.56, "lower_mark_eV": -5.2, "upper_mark_eV": -0.4}}, "shares_within_0.3_eV_of_the_valence_band_top_percent": {"F 2p": 85, "Te 5s": 6, "Te 5p": 4, "Ba 5d": 1, "the rest": 3}, "shares_within_0.3_eV_of_the_conduction_band_bottom_percent": {"Te 5p": 58, "F 2p": 20, "Te 5s": 4, "Ba 5d": 4, "the rest": 15}, "shares_of_the_highest_filled_state_percent": {"F 2p": 84, "Te 5s": 8, "Te 5p": 5, "Ba 5d": 1, "the rest": 2}, "shares_of_the_lowest_empty_state_percent": {"Te 5p": 57, "F 2p": 23, "Te 5s": 8, "Ba 5d": 2, "the rest": 10}}, "ground_state": {"method": "r²SCAN", "program": "our DFT code", "energy_above_hull_meV_per_atom": 0, "magnetic_order": "none"}, "notes_on_the_results": {"notes": ["The highest energy at which Ba 5p holds most of the states is −8.46 eV, and the next band begins 2.95 eV above that.", "The remaining notes are on the crystal's structure and ground state.", "The ground state's band edges weren't searched for again with spin–orbit coupling, so its gap with that may be too wide."]}, "run_times": {"this_property": ["Our DFT code, r²SCAN single point with density of states, 2 runs (32 atoms, 4×4×4 k-mesh, 8×8×8 k-mesh for the density of states): 2.2 to 2.3 min each on 16 vCPUs (AMD EPYC).", "Of these, the runs added for the analysis of the shells (methods run: r²SCAN) used 37 vCPU-minutes.", "Of these, the runs added for the analysis of the band edges (methods run: r²SCAN) used 35 vCPU-minutes.", "A calculation may also rest on runs that weren't added for it."]}}